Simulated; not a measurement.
{"formula": "Zr2Fe3Rh", "space_group": "P6_3/mmc", "property": "relaxed structure and formation energy", "method": {"name": "r²SCAN", "program": "dft", "known_error": "On magnetic metals in our tests, it missed measured formation enthalpies by 0.08 eV per atom and volumes by 2% on average. Its competing phases and elements may have used any of our builds. Put on one zero, their energies agreed within 0.13 meV per atom in nine of ten, but about one magnetic run in fifty ended in another state."}, "notes": ["A learned potential took the relaxation's first steps, and DFT finished it. No distortion of lower symmetry was looked for, except any that an order of spins or orbitals brings, so the crystal may be unstable against one.", "The hull is built from a list of measured and predicted phases of these elements, in the same method. Most of those were relaxed by a learned potential and then loosely by DFT, which in a few left the potential's cell as it was.", "In our tests the cohesive energies of 22 transition metals missed by 0.4 eV per atom on average, and a compound carries its elements' errors in proportion.", "The states at the Fermi level are averaged over about 0.1 eV.", "The formation energy is relative to ω-Zr (lower in r²SCAN than its usual form), ferromagnetic bcc Fe and fcc Rh.", "Our list of phases has no other structure of this formula, so none was compared.", "r²SCAN puts the magnetic metals Cr, Fe and Co too low in energy beside many of their compounds, so one that has been made can seem unstable, most of all where that element is among its competing phases. In our tests, the formation energies of CoSb, Co₂P, Zr₂Co, HfCo₂, FeGe, FeSi and Cr₃Si lay about 0.1 to 0.2 eV per atom above measured ones, but those of Pt's alloys with Cr or Fe (CrPt₃, FePt, FePt₃ and Fe₃Pt) lay about as far below.", "r²SCAN can give a metal moments that are too large, or that the real one lacks, and can choose the wrong order."], "structure": {"cell": {"a": 4.996, "c": 8.451}, "sites": [["Zr", "4f", "1/3", "2/3", 0.064], ["Fe", "6h", 0.8278, 0.6556, 0.25], ["Rh", "2a", 0, 0, 0]], "relaxed_in": "r²SCAN", "before_relaxation": {"source": "a calculated one from the Alexandria database", "space_group": "P6_3/mmc", "cell": {"a": 4.962, "c": 8.493}, "sites": [["Zr", "4f", "1/3", "2/3", 0.0676], ["Fe", "6h", 0.8285, 0.657, 0.25], ["Rh", "2a", 0, 0, 0]]}}, "values": {"formation_energy_eV_per_atom": -0.324, "energy_above_hull_meV_per_atom": 71, "cohesive_energy_eV_per_atom": 5.46, "band_gap_eV": 0.0, "states_at_fermi_level_per_eV_per_atom": 0.76, "unenhanced_sommerfeld_coefficient_mJ_per_K2_per_mol_of_atoms": 1.78, "density_g_per_cm3": 8.23, "volume_Å3_per_atom": 15.23, "magnetic_order": "antiferromagnetic", "kind_of_order_is_decided_in_this_method": true, "net_moment_μB_per_formula_unit": 0.0, "dimensions_of_bonding": 3, "is_polar": false, "nearest_neighbours_Å": {"Fe–Fe": 2.42, "Fe–Rh": 2.59, "Zr–Rh": 2.94}, "neighbours": {"Zr": "3 Rh at 2.94 Å, 9 Fe (6 at 2.95 and 3 at 3.00 Å) and 4 Zr (3 at 3.08 and 1 at 3.14 Å)", "Fe": "4 Fe (2 at 2.42 and 2 at 2.58 Å), 2 Rh at 2.59 Å and 6 Zr (4 at 2.95 and 2 at 3.00 Å) [icosahedron]", "Rh": "6 Fe at 2.59 Å and 6 Zr at 2.94 Å [icosahedron]"}, "lowest_mixture_of_other_formulas": [{"formula": "ZrFe2", "space_group": "Fd-3m", "share_of_atoms": 0.333, "formation_energy_eV_per_atom": -0.199, "structure_is_from": "the Materials Project"}, {"formula": "ZrFe5", "space_group": "F-43m", "share_of_atoms": 0.333, "formation_energy_eV_per_atom": -0.113, "structure_is_by_analogy": true}, {"formula": "ZrRh", "space_group": "Pnma", "share_of_atoms": 0.333, "formation_energy_eV_per_atom": -0.871, "structure_is_from": "the Materials Project"}], "energy_above_that_mixture_meV_per_atom": 71}, "run_times": {"relaxation_and_ground_state": ["The learned potential PET-OMat, first guess at the structure, which DFT may not use (12 atoms): 13 s on 4 vCPUs (AMD EPYC).", "r²SCAN single point (12 atoms, 75 k-points, spin-polarised): 23 s on 4 vCPUs (Intel Xeon).", "r²SCAN relaxation, 3 runs (12 atoms, 320 k-points, spin-polarised, 7 steps): 16 to 68 s each on 16 vCPUs, summing to 2.1 min.", "r²SCAN single point, 5 runs (12 atoms, light settings): from 12 s (320 k-points) to 44 s (320 k-points, spin-polarised) on 4 vCPUs (Intel Xeon), summing to 2.3 min.", "r²SCAN single point, 14 runs (spin-polarised): from 10 s (24 atoms, 192 k-points, light settings) to 42 s (12 atoms, 320 k-points, light settings) on 16 vCPUs, summing to 5.1 min.", "r²SCAN single point with band energies (12 atoms, 600 k-points, bands at 125 k-points, spin-polarised): 30 s on 16 vCPUs (AMD EPYC).", "Together these used 2.2 vCPU-hours."]}}